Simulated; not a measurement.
{"formula": "CoRhZnSn", "space_group": "F-43m", "property": "magnetic ground state among collinear orders", "method": {"name": "r²SCAN", "program": "dft", "known_error": "On metals of V to Ni other than oxides and halides in our tests, it told rightly whether a magnet has a net moment or is an antiferromagnet in 82 of 96, made strong magnets' net moments 14% too large on average, and gave moments to 13 of 22 that have no magnetic order. Its competing phases and elements may have used any of our builds. Put on one zero, their energies agreed within 0.13 meV per atom in nine of ten, but about one magnetic run in fifty ended in another state."}, "notes": ["The moments are spins alone, and a site's is that within a sphere whose radius is about 0.4 of its atom's shortest bond.", "The values with spin–orbit coupling rest on a further run, with no atom moved and the spins started along c. All the others leave it out.", "r²SCAN puts the magnetic metals Cr, Fe and Co too low in energy beside many of their compounds, so one that has been made can seem unstable, most of all where that element is among its competing phases.", "Plain r²SCAN's moments in the antiferromagnetic metals that we tested were about right where the measured ones are large, but 1 to 2 μB too high where those are about 2 μB or less. Plain r²SCAN also gives moments, small or large, to many metals that have no magnetic order."], "caution": "Some of these results are doubtful; see the notes after them.", "structure": {"cell": {"a": 6.13}, "sites": [["Co", "4a", 0, 0, 0], ["Rh", "4b", 0.5, 0.5, 0.5], ["Zn", "4c", 0.25, 0.25, 0.25], ["Sn", "4d", 0.75, 0.75, 0.75]], "relaxed_in": "r²SCAN", "starting_structure": "a calculated one from the Open Quantum Materials Database"}, "values": {"magnetic_order": "antiferromagnetic", "kind_of_order_is_decided_in_this_method": true, "net_moment_μB_per_formula_unit": 0.0, "site_moments_μB": {"Co": [1.37, -1.37]}, "with_spin_orbit": {"sizes_of_spin_moments_μB": {"Co": 1.38}}, "without_it_on_the_same_k_points": {"sizes_of_spin_moments_μB": {"Co": 1.38}}, "list_of_orders": [{"order": "the ground state's order (spins opposed in 2/3 of the Co–Co pairs at 4.33 Å and none at 6.13 Å)", "energy_meV_per_magnetic_atom": -93}, {"order": "spins opposed in 2/3 of the Co–Co pairs at 4.33 Å and 1/3 at 6.13 Å", "energy_meV_per_magnetic_atom": -78}, {"order": "parallel spins", "energy_meV_per_magnetic_atom": 0}, {"order": "spins opposed in half of the Co–Co pairs at 4.33 Å and all at 6.13 Å", "energy_meV_per_magnetic_atom": 43}]}, "ground_state": {"method": "r²SCAN", "program": "dft", "energy_above_hull_meV_per_atom": 93}, "notes_on_the_results": {"notes": ["By their coarse meshes of k-points, the list's energies can be several meV off.", "Spins are opposed in 2/3 of the Co–Co pairs at 4.33 Å and in none at 6.13 Å. The spins form alternating (100) layers, 3.1 Å apart.", "This is the lowest state found from five collinear starts. The list's distances and energies, per Co, are from rougher runs with fewer k-points, on the structure relaxed from parallel spins. With the full k-points, and relaxed only where that promised a gain, this state lies 91 meV per Co below parallel spins. Relaxing this order promised next to no gain, so its structure is the one to which the parallel start relaxed. The list leaves out the state without moments, which lies at +187."]}}